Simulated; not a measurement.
{"formula": "MgCdTe2", "space_group": "Cm", "property": "Seebeck coefficient against doping and temperature", "of": {"carriers": "electrons"}, "method": {"name": "Boltzmann equation at a constant relaxation time, on r²SCAN's bands with spin–orbit coupling and without rVV10", "program": "The DFT code and BoltzTraP2 26.3.1"}, "notes": ["BoltzTraP2 interpolated the bands from 275 k-points that symmetry leaves distinct, and misses further points near the edges by about 1 meV.", "Each mass is that of one parabolic band with as many electrons and the same conductivity or Seebeck coefficient.", "The values without an axis are for grains of all orientations side by side. In so low a symmetry the axes are the conductivity's principal ones, which are found anew at each doping and temperature.", "While one sign of carrier conducts, the coefficient depends on how the relaxation time changes with energy, and not on its length. The second set of values has scattering in proportion to the density of states, which in doped crystals missed measurements by more, nearly always falling short, and sometimes had the wrong sign.", "Doping only moves the Fermi level in the static crystal's bands, which is crude at 10²¹ per cm³. Phonon drag and polarons are left out, and whether the crystal can be so doped or so heated isn't calculated.", "The remaining notes are on the crystal's structure and ground state.", "The gap in r²SCAN+rVV10 is typically 20 to 30% too narrow, by our tests.", "With spin–orbit coupling a gap in r²SCAN+rVV10 is usually too narrow, so it needn't be nearer the real one than the gap without."], "caution": "Some of these results are doubtful; see the notes after them.", "structure": {"cell": {"a": 15.197, "b": 4.586, "c": 7.92, "beta": 100.07}, "sites": [["Mg", "2a", 0, 0, 0], ["Mg", "2a", 0.2507, 0, 0.7508], ["Cd", "2a", 0.5011, 0, 0.5003], ["Cd", "2a", 0.7504, 0, 0.2471], ["Te", "2a", 0.065, 0, 0.6922], ["Te", "2a", 0.3123, 0, 0.4398], ["Te", "2a", 0.5613, 0, 0.1826], ["Te", "2a", 0.814, 0, 0.9322]], "relaxed_in": "r²SCAN+rVV10", "starting_structure": "a calculated one from the Alexandria database"}, "values": {"net_doping_per_cm3": [1e+18, 1e+19, 1e+20, 1e+21], "seebeck_coefficient_microvolt_per_K": {"300 K": [-260, -98, -26, null], "600 K": [-351, -168, -56, null], "900 K": [-410, -221, -90, null]}, "seebeck_coefficient_with_scattering_by_density_of_states_microvolt_per_K": {"300 K": [-210, -62, -4, null], "600 K": [-295, -117, -7, null], "900 K": [-346, -158, -17, null]}, "seebeck_coefficient_by_axis_microvolt_per_K": {"best conducting": {"300 K": [-261, -99, -28, null], "600 K": [-352, -170, -61, null], "900 K": [-413, -225, -100, null]}, "second": {"300 K": [-261, -99, -27, null], "600 K": [-352, -169, -57, null], "900 K": [-410, -222, -93, null]}, "third": {"300 K": [-260, -98, -24, null], "600 K": [-350, -166, -48, null], "900 K": [-405, -215, -73, null]}}, "conductivity_over_relaxation_time_1e18_per_ohm_m_s": {"300 K": [0.17, 1.6, 11, null], "600 K": [0.15, 1.5, 11, null], "900 K": [0.14, 1.4, 10, null]}, "conductivity_over_relaxation_time_by_axis_1e18_per_ohm_m_s": {"best conducting": {"300 K": [0.18, 1.7, 12, null], "600 K": [0.17, 1.6, 12, null], "900 K": [0.15, 1.5, 12, null]}, "second": {"300 K": [0.16, 1.5, 11, null], "600 K": [0.15, 1.4, 11, null], "900 K": [0.14, 1.3, 10, null]}, "third": {"300 K": [0.16, 1.5, 9.7, null], "600 K": [0.14, 1.4, 9.3, null], "900 K": [0.13, 1.2, 8.6, null]}}, "fermi_level_above_the_conduction_band_bottom_eV": {"300 K": [-0.01, 0.09, 0.39, null], "600 K": [-0.08, 0.07, 0.38, null], "900 K": [-0.17, 0.03, 0.35, null]}, "conductivity_mass_in_electron_masses": {"300 K": [0.17, 0.18, 0.26, null], "600 K": [0.18, 0.19, 0.26, null], "900 K": [0.2, 0.21, 0.28, null]}, "seebeck_mass_in_electron_masses": {"300 K": [0.16, 0.16, 0.19, null], "600 K": [0.16, 0.17, 0.2, null], "900 K": [0.17, 0.18, 0.23, null]}, "highest_power_factor_over_relaxation_time_1e10_W_per_m_K2_s": {"300 K": 1.6, "600 K": 4.3, "900 K": 11}, "doping_at_that_power_factor_per_cm3": {"300 K": 5e+18, "600 K": 2e+19, "900 K": 2e+20}, "seebeck_coefficient_at_that_power_factor_microvolt_per_K": {"300 K": -135, "600 K": -135, "900 K": -80}, "with_a_coefficient_of_at_least_100_microvolt_per_K": {"highest_power_factor_over_relaxation_time_1e10_W_per_m_K2_s": {"900 K": 8.0}, "doping_at_that_power_factor_per_cm3": {"900 K": 7e+19}, "seebeck_coefficient_at_that_power_factor_microvolt_per_K": {"900 K": -100}}, "gap_of_these_bands_eV": 1.85}, "ground_state": {"method": "r²SCAN+rVV10", "program": "dft", "energy_above_hull_meV_per_atom": 2, "magnetic_order": "none"}, "notes_on_the_results": {"notes": ["The bands have a gap of 1.85 eV, against a gap of 2.09 eV without spin–orbit coupling.", "Within 0.3 eV of their bottom, the conduction bands have minima at Γ (one valley).", "A null Seebeck coefficient at one doping is where the Fermi level would lie over 0.5 eV beyond the gap, which wasn't calculated.", "The highest power factor is sought among the dopings of 10¹⁷ to 10²¹ per cm³ that give the coefficient the carriers' own sign, and leave the Fermi level within 0.5 eV of the gap. At 900 K it is still rising at one of those limits. At 900 K its coefficient is under 100 μV/K in size, so the carriers' own conduction of heat would leave a poor thermoelectric."], "on_the_method": {"known_error": "In our only tests with gaps over 1 eV in r²SCAN, on three oxides and TiCoSb, whose gaps reach 2.2 eV, it fell short of all 14 measured coefficients, typically by a third."}}, "run_times": {"this_property": ["r²SCAN single point, 2 runs (8 atoms): 9 s (36 k-points) and 25 s (128 k-points) on 4 vCPUs.", "r²SCAN single point with band energies (8 atoms, 36 k-points, bands at 100 k-points): 13 s on 16 vCPUs (AMD EPYC).", "r²SCAN single point with band energies, 3 runs (8 atoms, 36 k-points): from 8 s (bands at 10 k-points) to 10 s (bands at 15 k-points) on 4 vCPUs (AMD EPYC), summing to 27 s.", "r²SCAN+SOC single point with band energies, 4 runs (8 atoms, 36 k-points): from 22 s (bands at 33 k-points) to 67 s (bands at 124 k-points) on 16 vCPUs (AMD EPYC), summing to 3.0 min.", "BoltzTraP2, band interpolation and Boltzmann transport (8 atoms, 18 bands, 275 irreducible k-points): 18 s on 4 vCPUs (AMD EPYC).", "BoltzTraP2, band interpolation and search for valleys (8 atoms, 18 bands, 275 irreducible k-points): 10 s on 4 vCPUs (AMD EPYC).", "Together these used 57 vCPU-minutes."]}}